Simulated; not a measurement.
{"formula": "Sr3SbCl3", "space_group": "Pm-3m", "property": "spin–orbit splittings at the band edges", "method": {"name": "r²SCAN with spin–orbit coupling", "program": "dft", "known_error": "In our tests on 11 semiconductors with no atom heavier than tellurium, r²SCAN's split-off energies were typically 5% under the measured ones (in Carrier and Wei, arXiv:cond-mat/0403409), while its gaps are usually too narrow, and its spin splittings have had only one test against measurement (Sakano et al., arXiv:1205.3005)."}, "notes": ["The bands, and so the gap, were made self-consistent with spin–orbit coupling, with no atom moved.", "The crystal has an inversion, which with time reversal keeps every level twofold, so no band's spins are split.", "The remaining notes are on the crystal's structure and ground state.", "The gap in r²SCAN+rVV10 is typically 20 to 30% too narrow, by our tests.", "With spin–orbit coupling a gap in r²SCAN+rVV10 is usually too narrow, so it needn't be nearer the real one than the gap without."], "structure": {"cell": {"a": 6.249}, "sites": [["Sr", "3c", 0, 0.5, 0.5], ["Sb", "1b", 0.5, 0.5, 0.5], ["Cl", "3d", 0.5, 0, 0]], "relaxed_in": "r²SCAN+rVV10", "starting_structure": "a calculated one from the Alexandria database"}, "values": {"r²SCAN_gap_without_the_coupling_eV": 1.98, "r²SCAN_gap_with_the_coupling_eV": 1.83, "valence_top_at": "Γ", "conduction_bottom_at": "Γ", "valence_split_off_energy_eV": 0.49, "valence_spin_splitting_meV": 0, "valence_spin_splitting_coefficient_α_eV_Å": 0, "conduction_split_off_energy_eV": 0.007, "conduction_spin_splitting_meV": 0, "conduction_spin_splitting_coefficient_α_eV_Å": 0}, "ground_state": {"method": "r²SCAN+rVV10", "program": "dft", "energy_above_hull_meV_per_atom": 107, "magnetic_order": "none"}, "notes_on_the_results": {"notes": ["Without the coupling, the valence edge at Γ is a threefold level. With it, the edge there is fourfold, counting spins, and a twofold level lies 485 meV lower, which is the split-off energy.", "Without the coupling, the conduction edge at Γ is a threefold level. With it, the edge there is fourfold, counting spins, and a twofold level lies 7.3 meV higher, which is the split-off energy."]}, "run_times": {"this_property": ["r²SCAN single point, 2 runs (7 atoms): 6 s (54 k-points) and 7 s (256 k-points) on 4 vCPUs (Intel Xeon).", "r²SCAN single point with band energies, 2 runs (7 atoms, 54 k-points): 5 s (bands at 2 k-points) and 8 s (bands at 19 k-points) on 4 vCPUs (Intel Xeon).", "r²SCAN+SOC single point with band energies (7 atoms, 54 k-points, with a search for the band edges over many further k-points): 10 s on 16 vCPUs (Intel Xeon).", "Together these used 4.4 vCPU-minutes."]}}